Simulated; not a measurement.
{"formula": "ScPd", "space_group": "Cmcm", "property": "relaxed structure and formation energy", "method": {"name": "r²SCAN", "program": "dft", "known_error": "On alloys and other crystals with few anions or none in our tests, it missed measured formation enthalpies by 0.05 eV per atom and volumes by 1.5% on average. Its competing phases and elements may have used any of our builds. Put on one zero, their energies agreed within 0.13 meV per atom in nine of ten, but about one magnetic run in fifty ended in another state."}, "notes": ["A learned potential took the relaxation's first steps, and DFT finished it. No distortion of lower symmetry was looked for, except any that an order of spins or orbitals brings, so the crystal may be unstable against one.", "The hull is built from a list of measured and predicted phases of these elements, in the same method. Most of those were relaxed by a learned potential and then loosely by DFT, which in a few left the potential's cell as it was.", "In our tests the cohesive energies of 22 transition metals missed by 0.4 eV per atom on average, and a compound carries its elements' errors in proportion.", "The states at the Fermi level are averaged over about 0.1 eV.", "The formation energy is relative to hcp Sc (ferromagnetic in r²SCAN, unlike the real metal; the moments lower that metal by about 40 meV per Sc atom) and fcc Pd (ferromagnetic in r²SCAN, unlike the real metal; the moments lower that metal by about 10 meV per Pd atom)."], "structure": {"cell": {"a": 3.36, "b": 9.853, "c": 4.489}, "sites": [["Sc", "4c", 0, 0.1374, 0.25], ["Pd", "4c", 0, 0.4107, 0.25]], "relaxed_in": "r²SCAN", "before_relaxation": {"source": "a guess, made by putting other elements into another crystal's structure, and relaxing or resizing it with learned potentials", "space_group": "Cmcm", "cell": {"a": 3.372, "b": 9.951, "c": 4.46}, "sites": [["Sc", "4c", 0, 0.138, 0.25], ["Pd", "4c", 0, 0.4115, 0.25]]}}, "values": {"formation_energy_eV_per_atom": -0.873, "energy_above_hull_meV_per_atom": 35, "cohesive_energy_eV_per_atom": 4.94, "band_gap_eV": 0.0, "states_at_fermi_level_per_eV_per_atom": 0.67, "unenhanced_sommerfeld_coefficient_mJ_per_K2_per_mol_of_atoms": 1.57, "density_g_per_cm3": 6.76, "volume_Å3_per_atom": 18.58, "magnetic_order": "none", "dimensions_of_bonding": 3, "is_polar": false, "nearest_neighbours_Å": {"Sc–Pd": 2.69}, "neighbours": {"Sc": "7 Pd (1 at 2.69, 2 at 2.79 and 4 at 2.84 Å) and 8 Sc (2 at 3.36, 2 at 3.52 and 4 at 3.58 Å)", "Pd": "7 Sc (1 at 2.69, 2 at 2.79 and 4 at 2.84 Å) and 2 Pd at 2.85 Å"}, "lowest_mixture_of_other_formulas": [{"formula": "Sc6Pd5", "space_group": "P2/m", "share_of_atoms": 0.611, "formation_energy_eV_per_atom": -0.794, "structure_is_from": "Alexandria"}, {"formula": "Sc3Pd4", "space_group": "R-3", "share_of_atoms": 0.389, "formation_energy_eV_per_atom": -0.918, "structure_is_by_analogy": true}], "energy_above_that_mixture_meV_per_atom": -32}, "measured": ["Measured on PdSc (CsCl type, Pm-3m): Sommerfeld coefficient 1.84 mJ/(K²·mol of atoms).", "Measured on PdSc (CsCl type, Pm-3m): band gap 0 eV (a metal, no gap).", "Measured on ScPd (phase not stated): formation enthalpy -179 kJ/mol (298 K, high temperature calorimetry).", "Measured on ScPd (Pm-3m): formation enthalpy -178.6 kJ/mol (powder, direct synthesis calorimetry).", "Measured on ScPd (Pm-3m): formation enthalpy -178 kJ/mol (give or take 0.023, by direct synthesis calorimetry).", "Measured on ScPd (Pm-3m): volume 17.69 Å³/atom (diffraction)."], "notes_on_the_results": {"notes": ["The crystal lies 35 meV per atom above another structure of this formula, a measured one (COD 1523179) in space group Pm-3m. That structure has a formation energy of −0.908 eV per atom and 17.9 Å³ per atom, and is listed with 2 atoms in its primitive cell. On its own mesh of k-points, that structure's gap is zero in r²SCAN.", "The relaxed crystal is itself among the listed phases, one built by analogy with a form of YPd.", "No lower state came from starting with parallel or opposed spins."]}, "run_times": {"relaxation_and_ground_state": ["The learned potential PET-MAD, first guess at the structure, which DFT may not use (4 atoms): 9 s on 4 vCPUs (AMD EPYC).", "r²SCAN single point, 11 runs: from 4 s (4 atoms, 480 k-points, light settings) to 22 s (8 atoms, 216 k-points, spin-polarised, light settings) on 4 vCPUs, summing to 1.9 min.", "r²SCAN relaxation (4 atoms, 480 k-points, 8 steps): 11 s on 4 vCPUs (Intel Xeon).", "r²SCAN relaxation (4 atoms, 3,000 k-points, 7 steps): 22 s on 16 vCPUs (Intel Xeon).", "r²SCAN single point with band energies (4 atoms, 576 k-points, bands at 490 k-points): 10 s on 4 vCPUs (Intel Xeon).", "Together these used 16 vCPU-minutes."]}}